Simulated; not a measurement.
{"formula": "Ba2Fe2O5", "space_group": "P4/mmm", "property": "magnetocrystalline anisotropy and orbital moments", "method": {"name": "r²SCAN with spin–orbit coupling, in the projected form, by second variation", "program": "dft", "known_error": "On insulators with first-row d³ or high-spin d⁵ ions in our tests, it missed the measured anisotropy by up to 0.35 meV per magnetic atom. On eight of those in the DFT code, second variation missed by up to 0.13 meV, which was half of that crystal's measured value, and gave the wrong sign for one with a tiny anisotropy. r²SCAN has no unique form for spins that can tilt. On 60 random magnets with small cells, in the DFT code but with older PAW data and coarser k-meshes, the spin–orbit part in its multicollinear form, which we trust less, differed from the projected form's by a median of 21%, and had the other sign for 6. In the projected form, second variation came within 10% of self-consistent runs for 56 of the 58 of those that had both."}, "notes": ["Spin–orbit coupling is added to the collinear state by second variation. In r²SCAN the spin moments within atomic spheres are Fe ±3.56 μB. This calculation leaves out the U, so its moments and gap differ from the ground state's. Without spin–orbit coupling, and on a rough k-mesh, the gap is about 1.2 eV.", "The anisotropy is for 0 K, and includes the dipolar energy. We haven't tested the orbital moments against measurements.", "The remaining notes are on the crystal's structure and ground state.", "In our tests on oxides, the gap in r²SCAN with a U missed measured ones by 0.5 eV on average, and was about as often too wide as too narrow.", "r²SCAN+U can choose the wrong magnetic order, or give one to a crystal that really has none."], "caution": "Some of these results are doubtful; see the notes after them.", "values": {"anisotropy_constant_MJ_per_m3": -0.54, "anisotropy_energy_meV_per_magnetic_atom": -0.22, "easy_plane_at_right_angles_to": "c", "direction_is_clear_of_the_known_error": false, "orbital_moments_μB": {"spins along c": {"Fe": 0.02}, "spins along a": {"Fe": 0.02}}}, "structure": {"cell": {"a": 3.983, "c": 8.133}, "sites": [["Ba", "1a", 0, 0, 0], ["Ba", "1b", 0, 0, 0.5], ["Fe", "2h", 0.5, 0.5, 0.2322], ["O", "1c", 0.5, 0.5, 0], ["O", "4i", 0, 0.5, 0.2706]], "relaxed_in": "r²SCAN+U (U = 2.5 eV on Fe)", "starting_structure": "a calculated one from the Materials Project"}, "ground_state": {"method": "r²SCAN+U", "program": "dft", "energy_above_hull_meV_per_atom": 44, "magnetic_order": "antiferromagnetic"}, "notes_on_the_results": {"notes": ["In the calculated order, spins are opposed in all of the Fe–Fe pairs at 3.78 Å and in all at 3.98 Å. The real crystal's pattern can be another.", "The spins come out lying in the plane at right angles to c. Along c they cost 0.218 meV per magnetic atom more, so K = −0.54 MJ/m³. In our tests on insulators semilocal functionals have missed by as much as this K, so which direction is easiest is in some doubt.", "In meV per magnetic atom, the energy along a less that along c is made of −0.219 from spin–orbit coupling in second variation and +0.001 from the dipolar fields between the atoms (without a sample's shape). Half the change in each element's spin–orbit energy is Ba −0.020, Fe −0.213, O +0.013. That splits what two elements cause together equally between them, and would add up to the first part if second order were exact.", "Orbital moments are means over a site's atoms, projected on orthogonalised (Löwdin) atomic orbitals, in second variation, and positive where parallel to the atom's spin.", "The dipolar part is summed over the spin density of the run without spin–orbit coupling. It leaves out each atom's field on itself, taking an atom to be all the points that lie nearest to it. With touching spheres as the atoms, it would be +0.012 meV per magnetic atom, in place of +0.001.", "In its projected form, r²SCAN sees the spin density only along the direction that is being tested, so a tilt of the spins away from that direction has no exchange field.", "The finest k-mesh has 256 points, with a smearing of 0.05 eV. The directions are compared by their free energies at that smearing. The PAW data and the cutoff, of 594 eV, are the defaults of the DFT code.", "The remaining notes are on the crystal's structure and ground state.", "The crystal lies 44 meV per atom above another structure of this formula, one from the Materials Project in space group P2_1/c."]}, "run_times": {"this_property": ["r²SCAN single point (18 atoms, 32 k-points, spin-polarised): 16 s on 4 vCPUs (Intel Xeon).", "NumPy and SciPy, dipolar sum over the spin density: 15 s on 4 vCPUs (Intel Xeon).", "r²SCAN single point with force-theorem magnetic anisotropy, continued from the converged state, 2 runs (18 atoms, 32 k-points, spin-polarised): 52 s and 2.3 min (256-point k-mesh for the non-self-consistent bands) on 4 vCPUs (Intel Xeon).", "Together these used 15 vCPU-minutes."]}}